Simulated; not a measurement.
{"formula": "GaSb", "space_group": "F-43m", "property": "a dopant's or impurity's charge states, levels and formation energy", "of": {"defect": "Bi on Sb's site"}, "series": ["Guests on Sb's site in GaSb (F-43m)", "Bi on Sb's site in different crystals"], "results": {"r²SCAN+rVV10": {"method": {"name": "r²SCAN+rVV10 supercell at one k-point, searched from several starting structures in PBEsol, corrected for its size, and set against HSE06's band edges, with the energies of the states that are stable or nearly so from a larger supercell of 128 atoms at four k-points", "program": "VASP 6.6.1 for the supercells and the alignment of the band edges, and our DFT code for the host's permittivities, gap in HSE06 and competing phases, with our own scripts for the search, the relaxations and the size correction", "known_error": "As it's run here, against 16 measured levels of s and p elements on a site (12 in Si or Ge), this method was 0.09 eV off on average, or 7% of the gap (34% at worst), where guessing mid-gap is 31% off. That passed our mark. It gave no value for 2 more. The tests of the method as it's run here weren't blind: the calculation, and our rules for which values count, were refined after results on those cases had been seen, though nothing was fitted to them. Formation energies were checked only for 8 interstitial 3d metals in Si, and were 0.43 eV (16%) from measured ones on average, and mostly too low.", "formation_energies": "They are VASP's, all lowered by 0.04 eV, which is our DFT code's difference from it on single points at a charge of 0, each with its own elements. That is because VASP's PAW files here are lighter."}, "values": {"host_band_gap_in_HSE06_eV": 0.88, "stable_charges": [0], "transition_levels": [], "formation_energy_with_fermi_level_at_valence_band_top_eV": {"0": 0.06}, "formation_energy_with_fermi_level_in_mid_gap_eV": 0.06, "growth_for_these_energies": {"favours_the_defect": "most", "chemical_potentials_from_elements_at_0_K_eV": {"Bi": 0.0, "Sb": -0.42}, "in_equilibrium_with": ["elemental Bi", "elemental Ga"]}}, "bader_charges": {"method": "Bader's partition of r²SCAN+rVV10's density in our DFT code, on VASP's structures and spins, in units of e. They are usually much smaller than formal charges.", "by_the_cell's_charge": {"0": {"guest": -0.3, "atom_that_it_replaces": -0.37, "nearest_neighbours": [{"element": "Ga", "count": 4, "mean_charge": 0.35, "in_the_perfect_crystal": 0.37}]}}}, "second_code": {"method": "Our DFT code repeated the stable states in r²SCAN+rVV10 as single points on VASP's structures and spins, with its own PAW files and its own energies of the elements. It then searched each for a lower electronic state, with the spin free and the atoms held. The structures, the band edges, any change in a larger supercell and any hydrogen-like estimate are taken from the first calculation, so those aren't checked.", "formation_energy_from_the_elements_in_mid_gap": {"VASP_eV": 0.51, "dft_eV": 0.47, "difference_as_percent": -6.9}, "search_by_charge": {"0": "It found no state more than 0.05 eV lower."}}}, "HSE06": {"method": {"name": "HSE06 supercell at one k-point, with the atoms relaxed from where r²SCAN+rVV10 left them after a search in PBEsol, and corrected for its size, with r²SCAN+rVV10's changes of energy in a larger supercell of 128 atoms at four k-points", "program": "Our DFT code, after the semilocal runs in VASP 6.6.1, with our own scripts for the search, the relaxations and the size correction", "known_error": "As it's run here, against 18 measured levels of s and p elements on a site (13 in Si or Ge), this method was 0.08 eV off on average, or 9% of the gap (36% at worst), and mostly too high, where guessing mid-gap is 32% off. That passed our mark. The tests of the method as it's run here weren't blind: the calculation, and our rules for which values count, were refined after results on those cases had been seen, though nothing was fitted to them."}, "values": {"host_band_gap_eV": 0.88, "stable_charges": [0], "transition_levels": []}}, "DD-RSH-CAM": {"method": {"name": "DD-RSH-CAM supercell at one k-point, with the atoms relaxed from where r²SCAN+rVV10 left them after a search in PBEsol, and corrected for its size, with r²SCAN+rVV10's changes of energy in a larger supercell of 128 atoms at four k-points", "program": "Our DFT code, after the semilocal runs in VASP 6.6.1, with our own scripts for the search, the relaxations and the size correction", "known_error": "As it's run here, against 16 measured levels of s and p elements on a site (13 in Si or Ge), this method was 0.10 eV off on average, or 10% of the gap (42% at worst), and mostly too high, where guessing mid-gap is 31% off. That passed our mark. It gave no value for 2 more. The tests of the method as it's run here weren't blind: the calculation, and our rules for which values count, were refined after results on those cases had been seen, though nothing was fitted to them."}, "values": {"host_band_gap_eV": 1.01, "stable_charges": [0], "transition_levels": []}}}, "agreement": "The functionals r²SCAN+rVV10, HSE06 and DD-RSH-CAM agree that this defect stays neutral, with no donor or acceptor level. These results aren't independent: the hybrids start from r²SCAN+rVV10's structures and spins, or from each other's, and try no other charge, and r²SCAN+rVV10 takes HSE06's band edges.", "formation_energy_from_the_elements_in_mid_gap": {"about": "The guest comes from its element at 0 K, and any atom that it replaces returns to its own, so no compound limits their chemical potentials. The Fermi level is in the middle of HSE06's gap, and each method has its own lowest charge there. The elements have r²SCAN's structures and magnetic orders in each method, but for weak moments and moves worth under 0.05 eV, and any change that r²SCAN found in a larger supercell is added in each. Unless it's noted otherwise, the r²SCAN and rev-vdW-DF2 values are VASP's, shifted by our DFT code's difference from it on single points in r²SCAN. The HSE06 value comes from the same code and supercells as its levels, with no dispersion forces. The rev-vdW-DF2 value comes from single points in VASP on r²SCAN's structures and spins, at each charge within 0.5 eV of the lowest in r²SCAN. HSE06's and rev-vdW-DF2's formation energies haven't been checked against measurements.", "r²SCAN+rVV10": {"program": "VASP, shifted towards our DFT code", "charge": 0, "energy_eV": 0.47}, "HSE06": {"program": "our DFT code", "charge": 0, "energy_eV": 0.49, "by_charge_with_fermi_level_at_valence_band_top_eV": {"0": 0.49}}, "rev-vdW-DF2": {"program": "VASP, shifted towards our DFT code", "charge": 0, "energy_eV": 0.44}, "agreement": {"on_the_sign": "they agree", "spread_eV": 0.05, "spread_as_percent_of_the_mean_size": 11}}, "explaining_quantities": {"about": "These are for the first supercell, and the charges that came out stable, except those whose energy is only an estimate. Each functional relaxes from the last one's structure, and stops once it's predicted to gain under 8 meV more (16 in r²SCAN, after its first step), so distances may be a few hundredths of an Å off its own minimum, or still the last one's. One k-point can split bonds that should be equal, by as much as 6% for a soft centre in a narrow gap, and so a splitting of that size doesn't show a real distortion. A guest's move off its site may be false too. Orbitals are Kohn–Sham ones at the supercell's one k-point, which misses the band edges, and count from that functional's own valence-band top with no correction for the cell's charge, so they aren't transition levels. The nearest atoms needn't all be bonded.", "host_band_edges_on_r²SCAN+rVV10's_structure_with_the_mean_potentials_aligned": {"r²SCAN+rVV10": {"valence_band_top_eV": 0.0, "conduction_band_bottom_eV": 0.5}, "HSE06": {"valence_band_top_eV": -0.2, "conduction_band_bottom_eV": 0.67}}, "host_static_permittivity_in_r²SCAN_principal_values": [16.3, 16.3, 16.3], "r²SCAN+rVV10": {"moments_and_shares": "within VASP's atomic spheres", "nearest_atoms_of_the_replaced_atom_Å": {"Ga": [2.64, 2.64, 2.64, 2.64]}, "by_charge": {"0": {"no_atom_moved_in_this_functional": true, "nearest_atoms_Å": {"Ga": [2.69, 2.69, 2.7, 2.7]}, "guest_off_its_site_Å": 0.01, "largest_move_of_a_host_atom_Å": 0.06, "the_cell's_moment_μB": 0, "highest_filled_orbital": {"eV": -0.12, "percent_on_the_guest": 6}, "lowest_empty_orbital": {"eV": 1.18, "percent_on_the_guest": 2}}}}, "HSE06": {"moments_and_shares": "Hirshfeld's and Voronoi's, in our DFT code", "nearest_atoms_of_the_replaced_atom_Å": {"Ga": [2.64, 2.64, 2.64, 2.64]}, "by_charge": {"0": {"no_atom_moved_in_this_functional": true, "nearest_atoms_Å": {"Ga": [2.69, 2.69, 2.7, 2.7]}, "guest_off_its_site_Å": 0.01, "largest_move_of_a_host_atom_Å": 0.06, "the_cell's_moment_μB": 0, "highest_filled_orbital": {"eV": -0.18, "percent_on_the_guest": 4}, "lowest_empty_orbital": {"eV": 1.59, "percent_on_the_guest": 2}}}}, "DD-RSH-CAM": {"moments_and_shares": "Hirshfeld's and Voronoi's, in our DFT code", "nearest_atoms_of_the_replaced_atom_Å": {"Ga": [2.64, 2.64, 2.64, 2.64]}, "by_charge": {"0": {"no_atom_moved_in_this_functional": true, "nearest_atoms_Å": {"Ga": [2.69, 2.69, 2.7, 2.7]}, "guest_off_its_site_Å": 0.01, "largest_move_of_a_host_atom_Å": 0.06, "the_cell's_moment_μB": 0, "highest_filled_orbital": {"eV": -0.15, "percent_on_the_guest": 4}, "lowest_empty_orbital": {"eV": 1.6, "percent_on_the_guest": 2}}}}}, "structure": {"host": {"relaxed_in": "r²SCAN+rVV10", "relaxed_by": "our DFT code", "cell": {"a": 6.105}, "sites": [["Ga", "4a", 0, 0, 0], ["Sb", "4c", 0.25, 0.25, 0.25]], "starting_structure": "a calculated one from the Materials Project"}, "defect_in_r²SCAN+rVV10": {"supercell_vectors_Å": [[9.157, 0.0, -9.157], [0.0, 9.157, -9.157], [9.157, 9.157, 0.0]], "the_16_nearest_atoms_from_the_guest_by_charge_Å": {"0": [["Ga", 1.55, 1.56, -1.55], ["Ga", -1.55, 1.56, 1.55], ["Ga", -1.56, -1.55, -1.56], ["Ga", 1.56, -1.55, 1.56], ["Sb", -3.06, -3.05, 0.0], ["Sb", 0.0, -3.05, 3.06], ["Sb", 0.0, -3.05, -3.06], ["Sb", 3.06, -3.05, 0.0], ["Sb", -3.06, 0.01, -3.06], ["Sb", 3.06, 0.01, -3.06], ["Sb", 3.06, 0.01, 3.06], ["Sb", 0.0, 3.06, 3.05], ["Sb", -3.06, 0.01, 3.06], ["Sb", -3.06, 3.07, 0.0], ["Sb", 0.0, 3.07, -3.06], ["Sb", 3.06, 3.07, 0.0]]}}}, "notes": {"on all the methods": ["Charges from +2 to −2 were calculated, in a supercell of 54 atoms whose images lie 12.9 Å apart. There, at one mean-value k-point, away from Γ, VASP relaxed 19 defect structures with PBEsol, and then, with r²SCAN+rVV10, the best at each charge that the defect held. A relaxation stops, often at its first step in the second functional, once it is predicted to gain under 4 meV more in the first or 8 meV in the second (16 after its first step), and that gain is counted. One that runs out of steps may have up to 50 meV left. The size correction (after Kumagai and Oba) uses a static permittivity of 16.3. Across a direct gap of only 0.53 eV that permittivity may be too large, and so the correction too small. Of the structures in PBEsol, 4 began from random distortions, at a charge of 0. Where PBEsol left other forms near the best there, the lowest few were relaxed in r²SCAN+rVV10 too. That stage found no clearly lower state that is counted.", "At a charge of 0, it has 4 Ga at 2.69 Å, where Sb had 4 Ga at 2.64 Å.", "Spin–orbit coupling is left out, and could move a level in the 6p shell of Bi by half an eV or more, though hardly one in its 6s shell.", "An electron that might trap itself beside it wasn't sought.", "Only the nearest neighbours are listed, so longer bonds may be left out.", "Every value leaves out spin–orbit coupling, which in r²SCAN+rVV10 narrows the host's gap by 0.22 eV (42%).", "The host was relaxed with its symmetry kept. On a coarser k-mesh that both codes took, VASP's gap with the supercell's PAW files differs from our DFT code's in HSE06 by +0.007 eV (+0.8%), and in DD-RSH-CAM by +0.060 eV (+5.9%). The conduction-band bottom is set by our DFT code's gap, so depths below it from VASP's cells would change by as much against VASP's own.", "DD-RSH-CAM's share of exact exchange comes from the electronic permittivity in r²SCAN, and wasn't made self-consistent. Fitted to the screening in the random-phase approximation on r²SCAN's bands, its inverse range is 1.16 Å⁻¹.", "The search can still miss a lower structure. In 91 settled defects of a random sample, twelve further random starting structures at each charge that they held lowered the least energy at some Fermi level by over 0.1 eV in 11, in r²SCAN's first supercell. The median of those falls was 0.4 eV (17% of the gap), and the largest 1.9 eV. Counting unstable charges too, 27 of 424 states fell by over 0.1 eV. This record's values include no such further random structures.", "To scale any error here, 0.1 eV is 11% of this crystal's gap in HSE06. The tests and other runs of ours that the methods' notes cite mostly used earlier builds of the programs."], "on r²SCAN+rVV10": ["Aligned by the mean electrostatic potential, HSE06's valence-band top lies 0.20 eV below r²SCAN+rVV10's, and its conduction-band bottom 0.18 eV above r²SCAN+rVV10's, whose gap is 0.50 eV with the supercell's settings. Unless it is said below, a deep level stays put while those edges move, so its depth changes by that edge's shift.", "With r²SCAN+rVV10, VASP also relaxed the states that are stable or nearly so in a larger supercell, of 128 atoms whose images lie 17.3 Å apart, and corrected them likewise. That changed their energies by 0.00 eV at 0. In that cell they and the perfect crystal were last relaxed with four k-points in place of one, which by itself changed their energies by up to 0.01 eV. The results include those changes, while the structures are the first cell's. Any other charge takes the change of the nearest one that was repeated. Counting from the valence-band top, the first cell alone gave no level in the gap.", "The defect is neutral at every Fermi level, with no level in the gap.", "The chemical potentials rest on energies at 0 K in r²SCAN+rVV10, by our DFT code, of the elements, the host and any competing phases, each relaxed within its symmetry and searched for lower magnetic states in small cells. Those phases were picked from lists of known and predicted crystals by earlier calculations and learned potentials' estimates, so one may have been missed. Unmeasured cells that seem to be only the host with a little of the guest weren't counted."], "on HSE06": ["Our DFT code then relaxed the perfect cell and one of the defect's structures in HSE06, on the same lattice but without dispersion forces. The perfect cell's atoms hardly moved. The valence-band top is the perfect cell's highest level, moved by HSE06's step from its k-point to the true top, and the gap of 0.9 eV is HSE06's by our DFT code.", "At each structure's end our DFT code searched for a lower electronic state, with the net spin free. The atoms were held in that search, so it can miss a state that is lower only once they have moved. For the states that count it found none more than 0.03 eV lower.", "With r²SCAN+rVV10, VASP also relaxed the states that are stable or nearly so in a larger supercell, of 128 atoms whose images lie 17.3 Å apart, and corrected them likewise. That changed their energies by 0.00 eV at 0. In that cell they and the perfect crystal were last relaxed with four k-points in place of one, which by itself changed their energies by up to 0.01 eV. HSE06 wasn't run in that cell, and its energies at those charges are given the same changes. Any other charge takes the change of the nearest one that was repeated.", "The defect is neutral at every Fermi level, with no level found in the gap. No positive state was found to be stable in the gap. No negative state was found to be stable in the gap.", "Counting from the valence-band top, the study from r²SCAN+rVV10's energies, in the same gap, has no level in the gap.", "The defect's own relaxation in HSE06 gained 0.00 eV at 0."], "on DD-RSH-CAM": ["Our DFT code then relaxed the perfect cell and one of the defect's structures in DD-RSH-CAM, on the same lattice but without dispersion forces. The perfect cell's atoms hardly moved. The valence-band top is the perfect cell's highest level, moved by DD-RSH-CAM's step from its k-point to the true top, and the gap of 1.0 eV is DD-RSH-CAM's by our DFT code. DD-RSH-CAM's share of exact exchange falls from 100% at short range to 7% at long range, which is the inverse of the crystal's electronic permittivity, and is half way between at 0.4 Å.", "At each structure's end our DFT code searched for a lower electronic state, with the net spin free. The atoms were held in that search, so it can miss a state that is lower only once they have moved. For the states that count it found none more than 0.03 eV lower.", "With r²SCAN+rVV10, VASP also relaxed the states that are stable or nearly so in a larger supercell, of 128 atoms whose images lie 17.3 Å apart, and corrected them likewise. That changed their energies by 0.00 eV at 0. In that cell they and the perfect crystal were last relaxed with four k-points in place of one, which by itself changed their energies by up to 0.01 eV. DD-RSH-CAM wasn't run in that cell, and its energies at those charges are given the same changes. Any other charge takes the change of the nearest one that was repeated.", "The defect is neutral at every Fermi level, with no level found in the gap. No positive state was found to be stable in the gap. No negative state was found to be stable in the gap.", "Counting from the valence-band top, the study from r²SCAN+rVV10's energies, in HSE06's gap of 0.9 eV, has no level in the gap.", "The defect's own relaxation in DD-RSH-CAM gained 0.00 eV at 0."]}, "run_times": ["HSE06 single point, with a search for lower states, in our DFT code (54 atoms): 175 s on 8 vCPUs (AMD EPYC).", "HSE06 relaxation, with a search for lower states, in our DFT code, 2 runs (54 atoms): 77 to 210 s each on 8 vCPUs (AMD EPYC).", "HSE06 band edges of the host in our DFT code (2 atoms): 7 s on 16 vCPUs (AMD EPYC).", "DD-RSH-CAM single point, with a search for lower states, in our DFT code (54 atoms): 216 s on 8 vCPUs (AMD EPYC).", "DD-RSH-CAM relaxation, with a search for lower states, in our DFT code, 2 runs (54 atoms): 134 to 289 s each on 8 vCPUs (AMD EPYC).", "DD-RSH-CAM band edges of the host in our DFT code (2 atoms): 6 s on 16 vCPUs (AMD EPYC).", "HSE06 single point of a reference in our DFT code, 2 runs (2 atoms): 16 to 18 s each on 8 vCPUs (AMD EPYC).", "r²SCAN+rVV10 single point, with a search for lower states, in our DFT code, 2 runs (54 atoms): 44 to 104 s each on 8 vCPUs (AMD EPYC, Intel Xeon).", "r²SCAN+rVV10 single point of a reference in our DFT code, 2 runs (2 atoms): 5 to 13 s each on 8 vCPUs (Intel Xeon)."]}